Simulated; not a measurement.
{"formula": "Dy3NiSi2", "space_group": "Pnma", "property": "Bader charges", "method": {"name": "r²SCAN, with Bader's analysis of the density", "program": "our DFT code", "known_error": "In our tests on ten compounds of lanthanides with 4f in the core, our DFT code's charge on the lanthanide was 0.03 to 0.08 e higher than VASP's, and no other element's differed by more."}, "notes": ["Sites are numbered by element in the order of the structure's list, and are given only where an element's atoms differ by 0.05 e or more.", "A Bader charge is not an oxidation state: in a salt it's usually smaller, and in an alloy it also counts how the atoms share the space.", "Our own script averages the atoms' charges, and gives any maximum of the density on a bond between two like atoms of a non-metal or metalloid to those atoms.", "Electrons between the atoms, as in an electride, count as an atom's unless the density has a maximum there.", "The remaining notes are on the crystal's structure and ground state.", "Dy is calculated as trivalent, with its 4f electrons held in the core, so their moment and levels are left out. Its PAW file is pslibrary's, regenerated with an added f projector that was set by agreement with VASP."], "caution": "The crystal's structure or ground state is in some doubt; see the notes after the results.", "values": {"mean_charges_e": {"Dy": 1.44, "Ni": -1.01, "Si": -1.66}, "charges_of_unlike_sites_e": {"Dy1": 1.48, "Dy2": 1.41, "Dy3": 1.44, "Si1": -1.82, "Si2": -1.5}, "mean_basin_volumes_Å3": {"Dy": 18.5, "Ni": 18.0, "Si": 28.1}}, "structure": {"cell": {"a": 11.257, "b": 4.102, "c": 11.228}, "sites": [["Dy", "4c", 0.0595, 0.25, 0.1249], ["Dy", "4c", 0.2154, 0.25, 0.8032], ["Dy", "4c", 0.3822, 0.25, 0.0576], ["Ni", "4c", 0.1284, 0.25, 0.3651], ["Si", "4c", 0.3025, 0.25, 0.4934], ["Si", "4c", 0.4749, 0.25, 0.8136]], "relaxed_in": "r²SCAN", "starting_structure": "a calculated one from the Materials Project"}, "ground_state": {"method": "r²SCAN", "program": "our DFT code", "energy_above_hull_meV_per_atom": 0, "magnetic_order_without_4f_moments": "ferromagnetic", "kind_of_order_is_decided_in_this_method": false}, "notes_on_the_results": {"notes": ["The remaining notes are on the crystal's structure and ground state.", "The magnetic order is undecided, since a rougher run with opposed spins, which are slight within the atomic spheres, ended near or below parallel spins and wasn't followed up. DFT often gives a metal weak moments, outside its 4f shells, that the real one lacks, so this one's may not be real. In the real crystal, ordered 4f spins can induce such weak moments, and set their order."]}, "run_times": {"this_property": ["Our DFT code, r²SCAN single point with Bader charges (24 atoms, 192 k-points, spin-polarised): 1.9 min on 16 vCPUs (AMD EPYC)."]}}